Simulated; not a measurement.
{"formula": "NbRuPd", "space_group": "C2/m", "property": "Bader charges", "method": {"name": "r²SCAN, with Bader's analysis of the density", "program": "our DFT code", "known_error": "In our tests on over 100 crystals, our DFT code's and VASP's mean charges of an element differed by 0.01 e in the median, and by about 0.3 e at most, in perchlorates, where our DFT code's match a calculation with all the electrons."}, "notes": ["Sites are numbered by element in the order of the structure's list, and are given only where an element's atoms differ by 0.05 e or more.", "A Bader charge is not an oxidation state: in a salt it's usually smaller, and in an alloy it also counts how the atoms share the space.", "Our own script averages the atoms' charges, and gives any maximum of the density on a bond between two like atoms of a non-metal or metalloid to those atoms.", "Electrons between the atoms, as in an electride, count as an atom's unless the density has a maximum there."], "values": {"mean_charges_e": {"Nb": 1.31, "Ru": -0.72, "Pd": -0.59}, "charges_of_unlike_sites_e": {"Pd1": -0.64, "Pd2": -0.54}, "mean_basin_volumes_Å3": {"Nb": 12.9, "Ru": 17.2, "Pd": 16.1}}, "structure": {"cell": {"a": 8.529, "b": 4.132, "c": 5.346, "beta": 101.7}, "sites": [["Nb", "4i", 0.3409, 0, 0.1988], ["Ru", "4i", 0.3258, 0, 0.7007], ["Pd", "2a", 0, 0, 0], ["Pd", "2c", 0, 0, 0.5]], "relaxed_in": "r²SCAN", "starting_structure": "a calculated one from the Alexandria database"}, "ground_state": {"method": "r²SCAN", "program": "our DFT code", "energy_above_hull_meV_per_atom": 77, "magnetic_order": "none"}, "run_times": {"this_property": ["Our DFT code, r²SCAN single point with Bader charges (6 atoms, 972 k-points): 53 s on 4 vCPUs (Intel Xeon)."]}}